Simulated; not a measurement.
{"formula": "Mg4VRh5", "space_group": "P4/mmm", "property": "relaxed structure and formation energy", "method": {"name": "r²SCAN", "program": "dft", "known_error": "On magnetic metals in our tests, it missed measured formation enthalpies by 0.08 eV per atom and volumes by 2% on average. Its competing phases and elements may have used any of our builds. Put on one zero, their energies agreed within 0.13 meV per atom in nine of ten, but about one magnetic run in fifty ended in another state."}, "notes": ["A learned potential took the relaxation's first steps, and DFT finished it. No distortion of lower symmetry was looked for, except any that an order of spins or orbitals brings, so the crystal may be unstable against one.", "The hull is built from a list of measured and predicted phases of these elements, in the same method. Most of those were relaxed by a learned potential and then loosely by DFT, which in a few left the potential's cell as it was.", "In our tests the cohesive energies of 22 transition metals missed by 0.4 eV per atom on average, and a compound carries its elements' errors in proportion.", "The states at the Fermi level are averaged over about 0.1 eV.", "A label such as Mg1 counts that element's sites, in the structure's order.", "The formation energy is relative to hcp Mg, bcc V and fcc Rh.", "Our list of phases has no other structure of this formula, so none was compared.", "r²SCAN can give a metal moments that are too large, or that the real one lacks, and can choose the wrong order."], "caution": "Some of these results are doubtful; see the notes after them.", "structure": {"cell": {"a": 3.06, "c": 15.469}, "sites": [["Mg", "2g", 0, 0, 0.2016], ["Mg", "2g", 0, 0, 0.3999], ["V", "1a", 0, 0, 0], ["Rh", "1d", 0.5, 0.5, 0.5], ["Rh", "2h", 0.5, 0.5, 0.0911], ["Rh", "2h", 0.5, 0.5, 0.2987]], "relaxed_in": "r²SCAN", "before_relaxation": {"source": "a calculated one from the Alexandria database", "space_group": "P4/mmm", "cell": {"a": 3.092, "c": 15.566}, "sites": [["Mg", "2g", 0, 0, 0.202], ["Mg", "2g", 0, 0, 0.3995], ["V", "1a", 0, 0, 0], ["Rh", "1d", 0.5, 0.5, 0.5], ["Rh", "2h", 0.5, 0.5, 0.0914], ["Rh", "2h", 0.5, 0.5, 0.2982]]}}, "values": {"formation_energy_eV_per_atom": -0.495, "energy_above_hull_meV_per_atom": 43, "cohesive_energy_eV_per_atom": 4.37, "band_gap_eV": 0.0, "states_at_fermi_level_per_eV_per_atom": 0.52, "unenhanced_sommerfeld_coefficient_mJ_per_K2_per_mol_of_atoms": 1.23, "density_g_per_cm3": 7.6, "volume_Å3_per_atom": 14.49, "magnetic_order": "ferromagnetic", "kind_of_order_is_decided_in_this_method": false, "net_moment_μB_per_formula_unit": 0.5, "dimensions_of_bonding": 3, "is_polar": false, "nearest_neighbours_Å": {"V–Rh": 2.58, "Mg–Rh": 2.63}, "neighbours": {"Mg1": "8 Rh (4 at 2.63 and 4 at 2.76 Å), 5 Mg (4 at 3.06 and 1 at 3.07 Å) and 1 V at 3.12 Å", "Mg2": "8 Rh (4 at 2.66 and 4 at 2.67 Å) and 6 Mg (4 at 3.06, 1 at 3.07 and 1 at 3.10 Å)", "V": "8 Rh at 2.58 Å, 4 V at 3.06 Å and 2 Mg at 3.12 Å", "Rh1": "8 Mg at 2.66 Å and 6 Rh (4 at 3.06 and 2 at 3.11 Å)", "Rh2": "4 V at 2.58 Å, 4 Mg at 2.76 Å and 5 Rh (1 at 2.82 and 4 at 3.06 Å)", "Rh3": "8 Mg (4 at 2.63 and 4 at 2.67 Å) and 5 Rh (4 at 3.06 and 1 at 3.11 Å)"}, "lowest_mixture_of_other_formulas": [{"formula": "Mg5VRh6", "space_group": "Cmmm", "share_of_atoms": 0.8, "formation_energy_eV_per_atom": -0.534, "structure_is_from": "Alexandria"}, {"formula": "Mg2VRh3", "space_group": "Cmmm", "share_of_atoms": 0.2, "formation_energy_eV_per_atom": -0.553, "structure_is_by_analogy": true}], "energy_above_that_mixture_meV_per_atom": 43}, "notes_on_the_results": {"notes": ["The magnetic order is undecided, since the lowest states are too close to rank with confidence."]}, "run_times": {"relaxation_and_ground_state": ["The learned potential PET-OMat, first guess at the structure, which DFT may not use (10 atoms): 8 s on 4 vCPUs (Intel Xeon).", "r²SCAN single point, 8 runs (10 atoms): from 8 s (324 k-points, light settings) to 32 s (576 k-points, spin-polarised) on 4 vCPUs (AMD EPYC), summing to 2.5 min.", "r²SCAN single point, 5 runs (spin-polarised): from 15 s (20 atoms, 162 k-points, light settings) to 35 s (40 atoms, 81 k-points, light settings) on 16 vCPUs (AMD EPYC), summing to 1.9 min.", "r²SCAN relaxation, 2 runs (10 atoms, 288 k-points, 5 steps): 10 s and 14 s (spin-polarised) on 16 vCPUs (AMD EPYC).", "r²SCAN single point, 3 runs (spin-polarised, light settings): from 2.6 min (20 atoms, 200 k-points) to 3.9 min (40 atoms, 128 k-points) on 16 vCPUs (AMD EPYC), summing to 9.8 min.", "r²SCAN single point with band energies (10 atoms, 576 k-points, bands at 162 k-points, spin-polarised): 22 s on 16 vCPUs (AMD EPYC).", "Together these used 3.5 vCPU-hours."]}}